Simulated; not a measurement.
{"formula": "Sc4In2O9", "space_group": "P-3c1", "property": "infrared spectrum", "method": {"name": "r²SCAN, from the harmonic vibrations at Γ and the Born charges", "program": "dft", "known_error": "In our tests of r²SCAN on 200 measured infrared and Raman lines of 41 crystals, half of the frequencies were within 1.6% and nine in ten within 7%, soft ones worst, but no intensity was compared with a measurement."}, "notes": ["By symmetry, the optical modes are 7A1g + 15Eg, seen in Raman spectra alone; 7A2u + 14Eu, seen in infrared spectra alone; and 7A1u + 8A2g, seen in neither.", "Only a few kinds of bond are examined in naming a mode's motion, so it may also stretch others.", "The lines are at their harmonic, transverse frequencies. Stability away from Γ wasn't calculated. Intensities are areas, averaged over directions and for a mole of the formula as it's written. A relative one has the largest as 100, and is null where symmetry forbids the line. Brackets give the direction of the field that is absorbed. Only the main shares of the kinetic energy are given.", "The remaining notes are on the crystal's structure and ground state.", "The gap in r²SCAN is typically 20 to 30% too narrow, by our tests."], "caution": "Some of these results are doubtful; see the notes after them.", "structure": {"cell": {"a": 5.382, "c": 14.412}, "sites": [["Sc", "4d", "1/3", "2/3", 0.022], ["Sc", "4d", "1/3", "2/3", 0.3116], ["In", "4c", 0, 0, 0.1426], ["O", "6f", 0.3069, 0, 0.25], ["O", "12g", 0.0339, 0.3764, 0.9177]], "relaxed_in": "r²SCAN", "starting_structure": "a calculated one from the Alexandria database"}, "values": {"infrared_active_lines": 21, "strongest_line_cm-1": 412, "its_intensity_km_per_mol": 3089, "total_intensity_km_per_mol": 15153, "highest_polar_longitudinal_frequency_cm-1": 692, "lines": [{"frequency_cm-1": 88, "symmetry": "Eu (⊥ c)", "relative_intensity": 0, "raman_active": false, "kinetic_energy": "In 48%, Sc 30%, O 22%"}, {"frequency_cm-1": 89, "symmetry": "Eg", "relative_intensity": null, "raman_active": true, "kinetic_energy": "In 51%, Sc 29%, O 20%"}, {"frequency_cm-1": 117, "symmetry": "A2g", "relative_intensity": null, "raman_active": false, "kinetic_energy": "In 88%"}, {"frequency_cm-1": 145, "symmetry": "A2u (∥ c)", "relative_intensity": 0, "raman_active": false, "kinetic_energy": "In 53%, Sc 35%"}, {"frequency_cm-1": 145, "symmetry": "Eg", "relative_intensity": null, "raman_active": true, "kinetic_energy": "In 85%"}, {"frequency_cm-1": 165, "symmetry": "A1u", "relative_intensity": null, "raman_active": false, "kinetic_energy": "Sc 67%, O 33%"}, {"frequency_cm-1": 170, "symmetry": "A1u", "relative_intensity": null, "raman_active": false, "kinetic_energy": "In 90%"}, {"frequency_cm-1": 173, "symmetry": "A1g", "relative_intensity": null, "raman_active": true, "kinetic_energy": "In 65%, Sc 32%"}, {"frequency_cm-1": 190, "symmetry": "Eu (⊥ c)", "relative_intensity": 0, "raman_active": false, "kinetic_energy": "Sc 74%, O 19%"}, {"frequency_cm-1": 193, "symmetry": "A2g", "relative_intensity": null, "raman_active": false, "kinetic_energy": "Sc 80%"}, {"frequency_cm-1": 215, "symmetry": "A1g", "relative_intensity": null, "raman_active": true, "kinetic_energy": "Sc 64%, In 27%"}, {"frequency_cm-1": 217, "symmetry": "Eu (⊥ c)", "relative_intensity": 0, "raman_active": false, "kinetic_energy": "Sc 43%, In 42%, O 15%"}, {"frequency_cm-1": 233, "symmetry": "Eg", "relative_intensity": null, "raman_active": true, "kinetic_energy": "Sc 58%, In 32%"}, {"frequency_cm-1": 250, "symmetry": "Eu (⊥ c)", "relative_intensity": 9, "raman_active": false, "kinetic_energy": "In 47%, Sc 30%, O 23%"}, {"frequency_cm-1": 257, "symmetry": "A2g", "relative_intensity": null, "raman_active": false, "kinetic_energy": "Sc 91%"}, {"frequency_cm-1": 260, "symmetry": "Eg", "relative_intensity": null, "raman_active": true, "kinetic_energy": "O 79%"}, {"frequency_cm-1": 272, "symmetry": "Eu (⊥ c)", "relative_intensity": 15, "raman_active": false, "kinetic_energy": "O 65%, Sc 35%"}, {"frequency_cm-1": 280, "symmetry": "Eg", "relative_intensity": null, "raman_active": true, "kinetic_energy": "O 67%, Sc 23%"}, {"frequency_cm-1": 283, "symmetry": "A2u (∥ c)", "relative_intensity": 99, "raman_active": false, "kinetic_energy": "O 67%, Sc 31%", "motion": "stretches Sc–O"}, {"frequency_cm-1": 299, "symmetry": "A1g", "relative_intensity": null, "raman_active": true, "kinetic_energy": "Sc 72%, O 25%"}, {"frequency_cm-1": 300, "symmetry": "Eu (⊥ c)", "relative_intensity": 15, "raman_active": false, "kinetic_energy": "O 62%, Sc 34%"}, {"frequency_cm-1": 301, "symmetry": "Eg", "relative_intensity": null, "raman_active": true, "kinetic_energy": "O 54%, Sc 45%"}, {"frequency_cm-1": 313, "symmetry": "Eg", "relative_intensity": null, "raman_active": true, "kinetic_energy": "O 85%"}, {"frequency_cm-1": 318, "symmetry": "A2u (∥ c)", "relative_intensity": 0, "raman_active": false, "kinetic_energy": "O 55%, Sc 45%"}, {"frequency_cm-1": 323, "symmetry": "Eu (⊥ c)", "relative_intensity": 97, "raman_active": false, "kinetic_energy": "O 76%, Sc 23%", "motion": "stretches Sc–O"}, {"frequency_cm-1": 328, "symmetry": "Eg", "relative_intensity": null, "raman_active": true, "kinetic_energy": "Sc 72%, O 27%"}, {"frequency_cm-1": 333, "symmetry": "Eu (⊥ c)", "relative_intensity": 1, "raman_active": false, "kinetic_energy": "Sc 53%, O 42%", "motion": "stretches Sc–O"}, {"frequency_cm-1": 350, "symmetry": "Eg", "relative_intensity": null, "raman_active": true, "kinetic_energy": "Sc 75%, O 24%", "motion": "stretches Sc–O"}, {"frequency_cm-1": 357, "symmetry": "A2g", "relative_intensity": null, "raman_active": false, "kinetic_energy": "O 91%"}, {"frequency_cm-1": 368, "symmetry": "A1u", "relative_intensity": null, "raman_active": false, "kinetic_energy": "Sc 87%"}, {"frequency_cm-1": 376, "symmetry": "A2g", "relative_intensity": null, "raman_active": false, "kinetic_energy": "O 96%"}, {"frequency_cm-1": 383, "symmetry": "Eu (⊥ c)", "relative_intensity": 11, "raman_active": false, "kinetic_energy": "O 85%", "motion": "stretches In–O and Sc–O"}, {"frequency_cm-1": 389, "symmetry": "A1g", "relative_intensity": null, "raman_active": true, "kinetic_energy": "O 72%, Sc 26%"}, {"frequency_cm-1": 389, "symmetry": "A2u (∥ c)", "relative_intensity": 2, "raman_active": false, "kinetic_energy": "O 57%, Sc 40%"}, {"frequency_cm-1": 391, "symmetry": "A1u", "relative_intensity": null, "raman_active": false, "kinetic_energy": "O 85%, Sc 15%"}, {"frequency_cm-1": 395, "symmetry": "Eg", "relative_intensity": null, "raman_active": true, "kinetic_energy": "O 77%, Sc 23%", "motion": "stretches In–O and Sc–O"}, {"frequency_cm-1": 406, "symmetry": "Eu (⊥ c)", "relative_intensity": 70, "raman_active": false, "kinetic_energy": "O 89%", "motion": "stretches Sc–O"}, {"frequency_cm-1": 412, "symmetry": "Eu (⊥ c)", "relative_intensity": 100, "raman_active": false, "kinetic_energy": "O 88%", "motion": "stretches Sc–O"}, {"frequency_cm-1": 423, "symmetry": "Eg", "relative_intensity": null, "raman_active": true, "kinetic_energy": "O 77%, Sc 21%", "motion": "stretches Sc–O"}, {"frequency_cm-1": 424, "symmetry": "Eg", "relative_intensity": null, "raman_active": true, "kinetic_energy": "O 83%", "motion": "stretches Sc–O"}, {"frequency_cm-1": 468, "symmetry": "A2u (∥ c)", "relative_intensity": 50, "raman_active": false, "kinetic_energy": "O 96%", "motion": "stretches Sc–O and In–O"}, {"frequency_cm-1": 476, "symmetry": "Eu (⊥ c)", "relative_intensity": 18, "raman_active": false, "kinetic_energy": "O 95%", "motion": "stretches Sc–O"}, {"frequency_cm-1": 477, "symmetry": "A1g", "relative_intensity": null, "raman_active": true, "kinetic_energy": "O 98%", "motion": "stretches Sc–O and In–O"}, {"frequency_cm-1": 478, "symmetry": "Eg", "relative_intensity": null, "raman_active": true, "kinetic_energy": "O 94%", "motion": "stretches Sc–O"}, {"frequency_cm-1": 516, "symmetry": "A1u", "relative_intensity": null, "raman_active": false, "kinetic_energy": "O 98%", "motion": "stretches In–O and Sc–O"}, {"frequency_cm-1": 521, "symmetry": "A2g", "relative_intensity": null, "raman_active": false, "kinetic_energy": "O 97%", "motion": "stretches Sc–O"}, {"frequency_cm-1": 523, "symmetry": "Eu (⊥ c)", "relative_intensity": 0, "raman_active": false, "kinetic_energy": "O 95%", "motion": "stretches Sc–O and In–O"}, {"frequency_cm-1": 537, "symmetry": "Eu (⊥ c)", "relative_intensity": 2, "raman_active": false, "kinetic_energy": "O 97%", "motion": "stretches Sc–O and In–O"}, {"frequency_cm-1": 545, "symmetry": "Eg", "relative_intensity": null, "raman_active": true, "kinetic_energy": "O 97%", "motion": "stretches Sc–O and In–O"}, {"frequency_cm-1": 548, "symmetry": "A1g", "relative_intensity": null, "raman_active": true, "kinetic_energy": "O 100%"}, {"frequency_cm-1": 554, "symmetry": "Eg", "relative_intensity": null, "raman_active": true, "kinetic_energy": "O 97%", "motion": "stretches Sc–O and In–O"}, {"frequency_cm-1": 573, "symmetry": "A2u (∥ c)", "relative_intensity": 0, "raman_active": false, "kinetic_energy": "O 98%", "motion": "stretches Sc–O"}, {"frequency_cm-1": 581, "symmetry": "A1u", "relative_intensity": null, "raman_active": false, "kinetic_energy": "O 99%", "motion": "stretches Sc–O"}, {"frequency_cm-1": 637, "symmetry": "A2g", "relative_intensity": null, "raman_active": false, "kinetic_energy": "O 100%", "motion": "stretches Sc–O"}, {"frequency_cm-1": 645, "symmetry": "A1g", "relative_intensity": null, "raman_active": true, "kinetic_energy": "O 94%", "motion": "stretches Sc–O and In–O"}, {"frequency_cm-1": 656, "symmetry": "A2u (∥ c)", "relative_intensity": 0, "raman_active": false, "kinetic_energy": "O 89%", "motion": "stretches Sc–O"}, {"frequency_cm-1": 663, "symmetry": "A2g", "relative_intensity": null, "raman_active": false, "kinetic_energy": "O 82%", "motion": "stretches Sc–O"}, {"frequency_cm-1": 676, "symmetry": "A1u", "relative_intensity": null, "raman_active": false, "kinetic_energy": "O 77%, Sc 21%", "motion": "stretches Sc–O"}]}, "ground_state": {"method": "r²SCAN", "program": "dft", "energy_above_hull_meV_per_atom": 45, "magnetic_order": "none"}, "notes_on_the_results": {"notes": ["The second strongest line, at 283 cm⁻¹, is 99% as strong as the strongest, so a small error could make them change places.", "The Born charges, as means over directions and each element's atoms, are 3.86 for Sc, 3.43 for In and −2.48 for O. A line's dipole needn't follow from the mean Born charges, since their principal values run from −3.24 to −1.67 for O."]}, "run_times": {"this_property": ["r²SCAN DFPT Γ-point phonons, permittivity and Born charges with their ground state (30 atoms, 36 k-points, further k-points of its own for the field's response): 64 s on 16 vCPUs (AMD EPYC)."]}}